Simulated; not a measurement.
{"formula": "TlMnFeS3", "space_group": "P-1", "property": "band gap", "method": {"name": "HSE06, without phonons or spin–orbit coupling", "program": "dft", "known_error": "In our tests HSE06 left no gap in two magnets that are measured to have one of about 1 eV or more."}, "notes": ["The calculation keeps the crystal's symmetry, so it could miss a gap that needs orbitals or charges to order, or atoms to pair.", "The remaining notes are on the crystal's structure and ground state.", "Without a U, r²SCAN can turn an insulating sulfide or selenide with moments into a metal, as r²SCAN did GaV₄S₈ in our tests, though most such metals had no gap in HSE06 either.", "r²SCAN can give a metal moments that are too large, or that the real one lacks, and can choose the wrong order."], "structure": {"cell": {"a": 3.548, "b": 7.527, "c": 10.821, "alpha": 72.99, "beta": 88.24, "gamma": 89.1}, "sites": [["Tl", "2i", 0.2217, 0.0047, 0.2819], ["Mn", "2i", 0.2167, 0.5329, 0.1214], ["Fe", "2i", 0.2552, 0.492, 0.5983], ["S", "2i", 0.2391, 0.3129, 0.4569], ["S", "2i", 0.2655, 0.6852, 0.8878], ["S", "2i", 0.281, 0.2998, 0.8025]], "relaxed_in": "r²SCAN", "starting_structure": "a calculated one from the Alexandria database"}, "values": {"band_gap_eV": 0.0}, "ground_state": {"method": "r²SCAN", "program": "dft", "energy_above_hull_meV_per_atom": 62, "band_gap_eV": 0.0, "band_gap_with_spin_orbit_eV": 0.0, "magnetic_order": "antiferromagnetic"}, "notes_on_the_results": {"notes": ["The remaining notes are on the crystal's structure and ground state.", "The crystal's relaxation began in space group P2_1/m with 12 atoms in the primitive cell, and didn't keep that symmetry."]}, "run_times": {"this_property": ["HSE06 single point with band energies, 2 runs (24 atoms, 24 k-points, bands at 8 k-points, spin-polarised): 1.9 to 2.6 min each on 32 vCPUs (Intel Xeon).", "PBEsol+U single point, 2 runs (24 atoms, 6 k-points, spin-polarised): 25 s each on 4 vCPUs (Intel Xeon).", "PBEsol+U search for the lowest filling of the orbitals (24 atoms, 6 k-points, spin-polarised, light settings): 2.5 min on 4 vCPUs (Intel Xeon).", "Together these used 2.6 vCPU-hours."]}}